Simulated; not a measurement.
{"formula": "Na10Mn2O9", "space_group": "P-1", "property": "orbital make-up of the electronic states", "method": {"name": "r²SCAN+U (U = 1.7 eV on Mn), with Löwdin's projections of the states", "program": "our DFT code", "known_error": "In our tests on eleven compounds of Cr to Ni, VASP's U, which acts on other orbitals than our DFT code's, gave the d states 1 to 9 points more of the valence edge, in one made the lowest empty state another band's, and moved the d states' centre up by up to 0.4 eV and the anion's p down by up to 0.6 in the five where those were compared, while another choice of orbitals often changes a share by 10 to 60% of itself."}, "notes": ["Our DFT code projects the states on free atoms' orbitals, made orthogonal by Löwdin's method, and our own script averages over energy, so counts and shares are approximate.", "A shell's centre is the mean energy of the middle 80% of its filled states, over all its element's atoms, and its marks are the means around their 10% and 90% points. Its count includes its share of the bonds, so a formally empty shell has one too.", "What a shell has below the lowest energy that is counted, as in the 2s bands of N, O and F, is left out, so its count can be short.", "Energies are from the valence-band top, and states are counted down to −12 eV. A shell may have gaps between its marks, so its centre is a mean and needn't be a level. Weight in a distant band can pull a mark far out, and the centre too.", "The U lowers the filled states of the shell that it acts on and raises the empty ones, so these figures depend on its size.", "The shares of the highest filled and the lowest empty state are means over any states that are degenerate with them. Those within 0.3 eV can differ, since a flatter band nearby can outweigh that state.", "The rest of the states lies in shells that aren't named, such as most elements' outer s, or in no orbital, as between the atoms. Most metals' empty p shells aren't projected on, so their neighbours' counts and shares take in part of that weight.", "The remaining notes are on the crystal's structure and ground state.", "In our tests on oxides, the gap in r²SCAN with a U missed measured ones by 0.5 eV on average, and was about as often too wide as too narrow.", "r²SCAN+U can choose the wrong magnetic order, or give one to a crystal that really has none."], "caution": "The crystal's structure or ground state is in some doubt; see the notes after the results.", "values": {"filled_shells": {"Mn 3d": {"electrons_per_atom": 4.9, "centre_eV": -4.34, "lower_mark_eV": -5.9, "upper_mark_eV": -1.0}, "O 2p": {"electrons_per_atom": 5.2, "centre_eV": -2.89, "lower_mark_eV": -4.7, "upper_mark_eV": -0.8}}, "shares_within_0.3_eV_of_the_valence_band_top_percent": {"O 2p": 67, "Mn 3d": 28, "the rest": 4}, "shares_within_0.3_eV_of_the_conduction_band_bottom_percent": {"Mn 3d": 49, "O 2p": 40, "the rest": 12}, "shares_of_the_highest_filled_state_percent": {"O 2p": 71, "Mn 3d": 27, "the rest": 2}, "shares_of_the_lowest_empty_state_percent": {"Mn 3d": 49, "O 2p": 35, "the rest": 16}, "other_spins_edge_below_the_valence_band_top_eV": 0.47, "other_spins_edge_above_the_conduction_band_bottom_eV": 0.95, "top_and_bottom_have_opposite_spins": false}, "structure": {"cell": {"a": 6.078, "b": 6.137, "c": 9.039, "alpha": 91.46, "beta": 92.41, "gamma": 117.55}, "sites": [["Na", "2i", 0.0022, 0.313, 0.4071], ["Na", "2i", 0.1248, 0.376, 0.085], ["Na", "2i", 0.1497, 0.9219, 0.2143], ["Na", "2i", 0.3568, 0.0855, 0.8992], ["Na", "2i", 0.4444, 0.2429, 0.5476], ["Mn", "2i", 0.3756, 0.6284, 0.7534], ["O", "1a", 0, 0, 0], ["O", "2i", 0.1385, 0.3749, 0.6448], ["O", "2i", 0.309, 0.6857, 0.9349], ["O", "2i", 0.3561, 0.3977, 0.3033], ["O", "2i", 0.4117, 0.9085, 0.6752]], "relaxed_in": "r²SCAN+U (U = 1.7 eV on Mn)", "starting_structure": "a calculated one from the Alexandria database"}, "ground_state": {"method": "r²SCAN+U", "program": "our DFT code", "energy_above_hull_meV_per_atom": 76, "magnetic_order": "ferromagnetic", "kind_of_order_is_decided_in_this_method": false}, "notes_on_the_results": {"notes": ["The remaining notes are on the crystal's structure and ground state.", "The magnetic order is undecided, since the lowest states are too close to rank with confidence.", "The gap depends on the order: in r²SCAN+U and on the same k-points, another state, with opposed spins and no net moment, has a gap that is 0.13 eV wider.", "The electrons with a U may settle in several states, and this is the lowest that a search found in this cell."]}, "run_times": {"this_property": ["Our DFT code, r²SCAN+U single point with density of states (21 atoms, 144 k-points, 660-point k-mesh for the density of states, spin-polarised): 3.7 min on 16 vCPUs (Intel Xeon)."]}}